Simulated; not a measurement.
{"formula": "RhSe2", "space_group": "Pnma", "property": "plasma frequency and Fermi velocity", "method": {"name": "r²SCAN", "program": "The DFT code and BoltzTraP2 26.3.1", "known_error": "In our tests on 28 metals, its plasma frequencies missed the measured ones by 13% in the median and were mostly too high, most of all in the magnets Fe and FeSn, at 1.7 and 2.6 times the measured."}, "notes": ["BoltzTraP2 interpolated the bands from 228 irreducible k-points. The sums over the Fermi surface are at 300 K, without spin–orbit coupling. The plasma frequency is Drude's, unscreened. All electrons are taken to have one mean free path λ, which isn't calculated. Correlations that make electrons heavier are left out."], "values": {"plasma_frequency_eV": 0.72, "rms_fermi_velocity_1e5_m_per_s": 1.57, "resistivity_times_mean_free_path_1e-16_ohm_m2": 163, "lowest_plasma_frequency_eV": 0.64, "highest_plasma_frequency_eV": 0.77, "resistivity_times_mean_free_path_along_best_axis_1e-16_ohm_m2": 143, "resistivity_times_mean_free_path_along_worst_axis_1e-16_ohm_m2": 199}, "structure": {"cell": {"a": 21.113, "b": 3.729, "c": 5.994}, "sites": [["Rh", "4c", 0.0756, 0.25, 0.0743], ["Rh", "4c", 0.3052, 0.25, 0.0556], ["Se", "4c", 0.1215, 0.25, 0.4525], ["Se", "4c", 0.2634, 0.25, 0.6788], ["Se", "4c", 0.3597, 0.25, 0.4298], ["Se", "4c", 0.4926, 0.25, 0.7236]], "relaxed_in": "r²SCAN", "starting_structure": "a calculated one from the Materials Project"}, "ground_state": {"method": "r²SCAN", "program": "dft", "energy_above_hull_meV_per_atom": 0, "magnetic_order": "none"}, "notes_on_the_results": {"notes": ["The plasma frequency is 0.77 eV along a, 0.75 along c and 0.64 along b, with a root mean square of 0.72. On their own k-mesh, these sums have 0.16 states per eV and atom at the Fermi level.", "The resistivity times λ is 143 × 10⁻¹⁶ Ω m² along a, 157 along c and 199 along b, with a harmonic mean of 163."]}, "run_times": {"this_property": ["r²SCAN single point with band energies, 5 runs (24 atoms, 96 k-points): from 30 s (bands at 48 k-points) to 1.9 min (bands at 320 k-points) on 16 vCPUs (AMD EPYC), summing to 5.9 min.", "BoltzTraP2, band interpolation and Boltzmann transport, 3 runs (24 atoms, 8 bands): from 3 s (48 irreducible k-points) to 3 s (228 irreducible k-points) on 4 vCPUs (AMD EPYC), summing to 9 s.", "Together these used 94 vCPU-minutes."]}}